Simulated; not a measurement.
{"formula": "Dy3Ir4Ge13", "space_group": "Pm-3n", "property": "electric field gradients and quadrupole couplings", "method": {"name": "r²SCAN", "program": "our DFT code", "known_error": "These runs use's own PAW data, which differ from the ground state's."}, "notes": ["The gradients are for atoms at rest. Vzz is the tensor's principal value of largest size. A coupling is the size of eQVzz/h, for the isotope's tabulated quadrupole moment Q (Stone, IAEA, INDC(NDS)-0833, 2021). A site's number counts its element's sites in the structure's order.", "Spin–orbit coupling is left out, which can move the gradients at and beside Ir. In our tests it moved some heavy elements' by next to nothing, and Bi's in Bi₂Se₃ by over half.", "In our tests on five metals of lanthanides with 4f in the core, each relaxed in both codes, our DFT code's and VASP's gradients at atoms other than the lanthanide and Pt differed by up to a quarter, and small ones and their asymmetries by more.", "Any hyperfine field from the 4f moments of Dy is left out.", "The remaining notes are on the crystal's structure and ground state.", "Dy is calculated as trivalent, with its 4f electrons held in the core, so their moment and levels are left out. Its PAW file is pslibrary's, regenerated with an added f projector that was set by agreement with VASP.", "The ground state's values with spin–orbit coupling are our DFT code's without it, plus the changes that VASP finds in r²SCAN, since our DFT code can't add it with our PAW files that hold 4f electrons in the core."], "structure": {"cell": {"a": 8.974}, "sites": [["Dy", "6c", 0.25, 0, 0.5], ["Ir", "8e", 0.25, 0.25, 0.25], ["Ge", "2a", 0, 0, 0], ["Ge", "24k", 0, 0.1444, 0.3063]], "relaxed_in": "r²SCAN", "starting_structure": "a calculated one from the Materials Project"}, "values": {"sites": {"Dy": {"Vzz_1e21_V_per_m2": null}, "Ir": {"Vzz_1e21_V_per_m2": 5.76, "asymmetry": 0.0, "Vzz_axis": "along ⟨111⟩", "isotope": "191Ir", "quadrupole_coupling_size_MHz": 114, "highest_NQR_line_MHz": 56.8}, "Ge1": {"Vzz_1e21_V_per_m2": 0.0}, "Ge2": {"Vzz_1e21_V_per_m2": 14.7, "asymmetry": 0.68, "isotope": "73Ge", "quadrupole_coupling_size_MHz": 69.6, "highest_NQR_line_MHz": 11.2}}}, "ground_state": {"method": "r²SCAN", "program": "our DFT code", "energy_above_hull_meV_per_atom": 59, "magnetic_order_without_4f_moments": "none"}, "notes_on_the_results": {"notes": ["In 10²¹ V/m², Vzz comes out as +15.1 (asymmetry 0.00) at Dy. That isn't given as a value, since the 4f electrons are frozen as a round shell, which leaves out their own gradient.", "Among the atoms of Ir, Vzz lies along 4 different directions.", "By Löwdin's projections in our DFT code, Ir's d orbitals hold 8.05 electrons, and dxy + dx²−y² − (dxz + dyz)/2 − dz² is +0.10, with z along the axis of Vzz. These counts move charge from anions to cations, so they compare only between sites with like neighbours, and to about 0.03 electron. A positive imbalance makes Vzz more positive, but uneven p orbitals, which aren't counted, often outweigh it.", "The gradient at Ir is less sure than the known error says.", "At Ge2, a coarser mesh of k-points may change the gradient by up to a quarter, or by 0.04 × 10²¹ V/m² where it is small."]}, "run_times": {"this_property": ["Our DFT code, r²SCAN single point with electric field gradients (40 atoms, 128 k-points): 3.3 min on 4 vCPUs (Intel Xeon).", "Our DFT code, r²SCAN single point with electric field gradients on a coarser k-mesh as a check (40 atoms, 5×5×5 k-mesh): 84 s on 4 vCPUs (Intel Xeon).", "Our DFT code, r²SCAN single point (40 atoms, 128 k-points): 66 s on 16 vCPUs (Intel Xeon).", "Together these used 36 vCPU-minutes."]}}